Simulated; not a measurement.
{"formula": "Cs4CuAgAs2", "space_group": "C2/m", "property": "Bader charges", "method": {"name": "r²SCAN+rVV10, with Bader's analysis of the density", "program": "our DFT code", "known_error": "In our tests on over 100 crystals, our DFT code's and VASP's mean charges of an element differed by 0.01 e in the median, and by about 0.3 e at most, in perchlorates, where our DFT code's match a calculation with all the electrons."}, "notes": ["A Bader charge is not an oxidation state: in a salt it's usually smaller, and in an alloy it also counts how the atoms share the space.", "Our own script averages the atoms' charges, and gives any maximum of the density on a bond between two like atoms of a non-metal or metalloid to those atoms.", "The remaining notes are on the crystal's structure and ground state.", "The gap in r²SCAN+rVV10 is typically 20 to 30% too narrow, by our tests."], "structure": {"cell": {"a": 7.855, "b": 11.091, "c": 6.358, "beta": 91.26}, "sites": [["Cs", "8j", 0.1497, 0.3306, 0.251], ["Cu", "2a", 0, 0, 0], ["Ag", "2c", 0, 0, 0.5], ["As", "4i", 0.2325, 0, 0.2322]], "relaxed_in": "r²SCAN+rVV10", "starting_structure": "a calculated one from the Open Quantum Materials Database"}, "values": {"mean_charges_e": {"Cs": 0.69, "Cu": -0.12, "Ag": -0.25, "As": -1.19}, "mean_basin_volumes_Å3": {"Cs": 37.2, "Cu": 23.8, "Ag": 29.2, "As": 37.6}}, "ground_state": {"method": "r²SCAN+rVV10", "program": "our DFT code", "energy_above_hull_meV_per_atom": 2, "magnetic_order": "none"}, "run_times": {"this_property": ["Our DFT code, r²SCAN+rVV10 single point with Bader charges (8 atoms, 144 k-points): 46 s on 4 vCPUs (Intel Xeon)."]}}